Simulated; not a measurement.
{"formula": "Sr3Pd2O6", "space_group": "C2/c", "property": "refractive index and optical absorption", "method": {"name": "r²SCAN by independent particles, moved to HSE06's gap, without excitons, local fields, phonons or spin–orbit coupling", "program": "dft", "known_error": "In our tests on 54 crystals with direct gaps over 1.2 eV, it missed the refractive index measured below the gap by 3% on average, while Abbe numbers were about a quarter too high, and absorption near the edge was often only half the measured."}, "notes": ["If this gap lies between the filled and the empty d levels of Pd, excitations within that shell can absorb light far below it.", "The onsets share the error of HSE06's gap. We have no test on such crystals, and in our tests on nine compounds of Pd, Pt or Ir without moments, none an oxide, fluoride or chloride, HSE06 missed the measured gap by 0.3 eV on average, either way.", "The remaining notes are on the crystal's structure and ground state.", "In our tests on compounds of Rh, Ir, Pd, Pt or Au with oxygen or a halogen, the gap in r²SCAN was typically 30 to 50% narrower than HSE06's, which may itself be too wide."], "structure": {"cell": {"a": 9.382, "b": 9.823, "c": 6.738, "beta": 90.57}, "sites": [["Sr", "4e", 0, 0.0964, 0.25], ["Sr", "8f", 0.1849, 0.4254, 0.3735], ["Pd", "4c", 0.25, 0.25, 0], ["Pd", "4e", 0, 0.6836, 0.25], ["O", "8f", 0.0555, 0.331, 0.0436], ["O", "8f", 0.1532, 0.07, 0.933], ["O", "8f", 0.2168, 0.3158, 0.7187]], "relaxed_in": "r²SCAN", "starting_structure": "a guess, made by putting other elements into another crystal's structure, and relaxing or resizing it with learned potentials"}, "values": {"refractive_index_at_long_wavelengths": 2.22, "electronic_permittivity": 4.92, "refractive_index_at_589_nm": 2.32, "refractive_index_at_589_nm_by_polarisation": {"along b": 2.25, "at 37° from c": 2.25, "at 37° from a": 2.46}, "birefringence_at_long_wavelengths": 0.174, "birefringence_at_589_nm": 0.205, "abbe_number": 14, "onset_of_direct_absorption_at_1_per_μm_eV": 3.3, "onset_above_band_gap_eV": 0.1, "onset_of_direct_absorption_at_10_per_μm_eV": 3.63, "direct_absorption_at_589_nm_per_μm": 0, "efficiency_of_an_ideal_solar_cell_0.5_μm_thick_by_direct_absorption_percent": 2.2}, "ground_state": {"method": "r²SCAN", "program": "dft", "energy_above_hull_meV_per_atom": 0, "magnetic_order": "none"}, "notes_on_the_results": {"notes": ["Every transition is moved up by 1.40 eV, which makes the least direct gap 3.20 eV, as in HSE06. That is also its band gap.", "The transition across r²SCAN's least direct gap, at Γ, is forbidden or nearly so: its Kane energy 2|p|²/m is under 0.01 eV. The first transition at that point whose mean Kane energy is 1 eV or more lies 2.03 eV higher.", "The polarisations' onsets lie close together: their spread, from where one reaches 1 per μm to where all do, is 0.04 eV.", "Up to 10 eV, the mean ε₂, smoothed, has peaks of 3.3 at 4.1 eV, 6.4 at 5.4 eV and 5.4 at 7.1 eV."]}, "run_times": {"this_property": ["HSE06 single point with band energies (22 atoms, 32 k-points, bands at 1 k-point): 34 s on 16 vCPUs (AMD EPYC).", "r²SCAN single point with independent-particle optics, 2 runs (22 atoms, 48 k-points): 35 s (1 k-point for the optics, 82 empty bands) and 20 min (117 empty bands) on 4 vCPUs (AMD EPYC).", "Together these used 93 vCPU-minutes."]}}